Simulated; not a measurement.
{"formula": "La2Ni3Ru", "space_group": "R-3m", "property": "electric field gradients and quadrupole couplings", "method": {"name": "r²SCAN", "program": "our DFT code", "known_error": "In our tests on 74 crystals, 83 quadrupole couplings of various elements lay typically 10% from the measured ones, and within 25% four times in five, though small ones can be far off."}, "notes": ["The gradients are for atoms at rest. Vzz is the tensor's principal value of largest size. A coupling is the size of eQVzz/h, for the isotope's tabulated quadrupole moment Q (Stone, IAEA, INDC(NDS)-0833, 2021).", "The gradient at Ni is less sure than the known error says. In our repeats of gradients over 0.3 × 10²¹ V/m² that passed our other checks, our DFT code's and VASP's sizes differed by over a quarter at 17 of 48 sites of Ni and 12 of 44 of Ir, against 4% of all others."], "caution": "Some of these results are doubtful; see the notes after them.", "structure": {"cell": {"a": 5.142, "c": 13.176}, "sites": [["La", "6c", 0, 0, 0.3755], ["Ni", "9d", 0.5, 0, 0.5], ["Ru", "3a", 0, 0, 0]], "relaxed_in": "r²SCAN", "starting_structure": "a guess, made by putting other elements into another crystal's structure, and relaxing or resizing it with learned potentials"}, "values": {"sites": {"La": {"Vzz_1e21_V_per_m2": -1.54, "asymmetry": 0.0, "Vzz_axis": "along c (towards a neighbouring La)", "isotope": "139La", "quadrupole_coupling_size_MHz": 7.66, "highest_NQR_line_MHz": 1.64}, "Ni": {"Vzz_1e21_V_per_m2": -3.37, "asymmetry": 0.31, "isotope": "61Ni", "quadrupole_coupling_size_MHz": 13.2, "highest_NQR_line_MHz": 6.71}, "Ru": {"Vzz_1e21_V_per_m2": -10.1, "asymmetry": 0.0, "isotope": "101Ru", "quadrupole_coupling_size_MHz": 113, "highest_NQR_line_MHz": 33.8}}}, "ground_state": {"method": "r²SCAN", "program": "our DFT code", "energy_above_hull_meV_per_atom": 11, "magnetic_order": "none"}, "notes_on_the_results": {"notes": ["At Ni and Ru, a coarser mesh of k-points may change the gradient by up to a quarter, or by 0.04 × 10²¹ V/m² where it is small."]}, "run_times": {"this_property": ["Our DFT code, r²SCAN single point with electric field gradients (6 atoms, 16×16×16 k-mesh): 15 s on 16 vCPUs (AMD EPYC).", "Our DFT code, r²SCAN single point with electric field gradients (6 atoms, 2,000 k-points): 25 s on 4 vCPUs (AMD EPYC).", "Together these used 5.7 vCPU-minutes."]}}